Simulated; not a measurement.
{"material": "VZn₃ on α-Ga₂O₃(0001)", "family": "contacts to zinc oxide and gallium oxide", "design": {"semiconductor": "alpha-Ga2O3", "face": "(0001)", "contact": "VZn3"}, "name": "VZn₃ on α-Ga₂O₃(0001)", "semiconductor": "alpha-Ga2O3", "semiconductor_face": "(0001)", "contact": "VZn3", "contact_structure": "relaxed from COD 1527225", "contact_space_group": "Pm-3m", "spin": "none, so any magnetic order is left out", "terminating_element": null, "segregated_element": null, "method": "Periodic cells of alternating semiconductor and contact, each with two interfaces and its own orientation of the contact, which takes the strain. The learned potential PET-MAD chose each cell's endings and arrangement. Our DFT code then relaxed all but the semiconductor's middle in r²SCAN (PAW, 480 eV). A barrier joins r²SCAN's Fermi level to the bulk's HSE06 band edges through the electrostatic potential in that middle, with spin–orbit coupling in the valence edge. It and the interface energy are means of the cell's two interfaces. The interface energy is against the bulk semiconductor and the strained contact, whose strain energy is the learned potential's, at the chemical potentials given, which are in the middle of any range that is left free, and against the pure element for any added atoms. That with no reservoir has each cell at the potentials that favour it least, of those that the two crystals allow. A relaxation has settled once its forces are under 0.12 eV/Å and the next step promises under 0.03 eV, or once they are under 0.35 eV/Å and two steps have gained under 0.03 eV.", "check_against_measurements": {"summary": "This method failed its comparison with measurements on such contacts. Against published electron barriers of 28 contacts on ZnO and β-Ga₂O₃, it was 0.57 eV off (root mean square), and 0.28 eV too low on average. The difference between two contacts was 0.75 eV off, which is worse than the 0.25 eV of predicting none, as it makes barriers vary with the metal far more than measured ones do. Compounds and interface energies are unchecked. That comparison came before the search was made to favour stoichiometric faces, and a rerun of most of its cases was still worse than predicting none. The calculated gaps of ZnO and β-Ga₂O₃ are only 2.50 and 4.19 eV, against a measured 3.35 (as quoted in Allen's thesis, University of Canterbury, 2008) and 4.88 (as quoted by Mock et al., Physical Review B 96, 245205, 2017), so hole barriers are probably too low. So these values are this method's, and aren't known to be a real contact's.", "properties": {}}, "notes": ["with one cell, the barrier is that of the arrangement found, and another search could give a different one", "every interface is clean and at 0 K; the search lets the outer 3 to 4 Å of each crystal mix, which for a reactive metal can take up most or all of the contact, as that may be only 11 Å thick", "the search is short and can miss the lowest arrangement, and the barriers have no image lowering or band bending", "the k-mesh is shifted to leave out the zone's centre, so states at a band's very edge aren't sampled; a negative barrier means that the Fermi level lies in the band, and its size is rough", "VASP supplied the band edges' small steps from the k-mesh to the true extrema, and the spin–orbit shift", "in choosing the cells, any more or less O than a stoichiometric face has was priced at whichever end of the semiconductor's range of chemical potentials favours it least"], "electron_barrier_eV": 0.87, "hole_barrier_eV": 3.75, "hse06_band_gap_eV": 4.62, "interface_energy_J_per_m2": 1.59, "interface_energy_with_no_reservoir_J_per_m2": 1.68, "values_are": "means over the cells", "cells_without_a_result": 0, "barrier_standard_error_eV": 0.27, "barrier_standard_error_is": "from the 0.27 eV by which such a contact's cells usually scatter", "chemical_potentials_against_the_elements_eV": {"Ga": -2.59, "O": -1.72, "V": -0.17, "Zn": -0.06}, "cells": [{"contact_face": "(100)", "contact_strains_percent": [-3.1, -6.8], "area_angstrom2": 64.5, "formula": "Ga60O90V15Zn59", "electron_barrier_eV": 0.87, "hole_barrier_eV": 3.75, "interface_energy_J_per_m2": 1.59, "k_mesh": [6, 2, 1], "largest_force_eV_per_angstrom": 0.107, "relaxation_settled": true, "thickest_mixed_layer_angstrom": 0.0, "contact_atoms": 74, "contact_atoms_over_3.6_angstrom_from_the_semiconductors": 50, "structure_from_the_learned_potential": {"lattice_angstrom": [[4.984, 0.0, 0.0], [-2.492, 12.95, 0.0], [-0.174, -5.785, 38.73]], "species": ["V", "V", "V", "Zn", "V", "Zn", "V", "Zn", "Zn", "Zn", "Zn", "Zn", "Zn", "Zn", "Zn", "Zn", "Zn", "Zn", "Zn", "Zn", "Zn", "Zn", "Ga", "Ga", "Ga", "O", "O", "O", "O", "O", "O", "O", "O", "O", "Ga", "Ga", "Ga", "Ga", "Ga", "Ga", "O", "O", "O", "O", "O", "O", "O", "O", "O", "Ga", "Ga", "Ga", "Ga", "Ga", "Ga", "O", "O", "O", "O", "O", "O", "O", "O", "O", "Ga", "Ga", "Ga", "Ga", "Ga", "Ga", "O", "O", "O", "O", "O", "O", "O", "O", "O", "Ga", "Ga", "Ga", "Ga", "Ga", "Ga", "O", "O", "O", "O", "O", "O", "O", "O", "O", "Ga", "Ga", "Ga", "Ga", "Ga", "Ga", "O", "O", "O", "O", "O", "O", "O", "O", "O", "Ga", "Ga", "Ga", "Ga", "Ga", "Ga", "O", "O", "O", "O", "O", "O", "O", "O", "O", "Ga", "Ga", "Ga", "Ga", "Ga", "Ga", "O", "O", "O", "O", "O", "O", "O", "O", "O", "Ga", "Ga", "Ga", "Ga", "Ga", "Ga", "O", "O", "O", "O", "O", "O", "O", "O", "O", "Ga", "Ga", "Ga", "Ga", "Ga", "Ga", "O", "O", "O", "O", "O", "O", "O", "O", "O", "Ga", "Ga", "Ga", "Zn", "Zn", "Zn", "Zn", "Zn", "Zn", "Zn", "Zn", "Zn", "Zn", "Zn", "Zn", "Zn", "Zn", "Zn", "V", "Zn", "V", "V", "Zn", "V", "V", "Zn", "Zn", "Zn", "Zn", "Zn", "Zn", "Zn", "Zn", "Zn", "Zn", "V", "V", "V", "V", "V", "Zn", "Zn", "Zn", "Zn", "Zn", "Zn", "Zn", "Zn", "Zn", "Zn", "Zn", "Zn", "Zn", "Zn", "Zn"], "cartesian_positions_angstrom": [[2.371, 11.829, -16.677], [0.094, 9.202, -16.668], [0.086, 4.065, -16.592], [-0.133, 11.776, -16.615], [2.596, 6.676, -16.552], [0.018, 1.424, -16.576], [2.508, 1.396, -16.551], [2.566, 4.046, -16.53], [0.106, 6.651, -16.457], [2.605, 9.305, -16.456], [3.798, 2.682, -14.679], [1.008, 10.606, -14.699], [1.301, 2.568, -14.611], [3.868, 5.295, -14.543], [1.327, 8.058, -14.566], [-1.092, 8.146, -14.517], [-1.316, 12.737, -14.52], [1.424, 5.224, -14.446], [3.728, 0.127, -14.444], [-0.008, 11.536, -12.619], [2.538, 7.18, -12.604], [-0.02, 2.856, -12.548], [2.464, 4.341, -12.038], [0.014, 8.57, -12.013], [0.001, 0.001, -12.003], [0.803, 10.144, -11.347], [-1.55, 11.476, -11.294], [3.393, 2.873, -11.288], [3.3, 5.859, -11.265], [0.969, 7.142, -11.251], [0.752, 4.212, -11.24], [3.277, 8.533, -11.226], [0.762, 12.853, -11.227], [0.776, 1.533, -11.217], [2.486, 10.065, -10.392], [0.004, 5.743, -10.352], [2.492, 1.445, -10.36], [-0.006, 11.518, -9.804], [2.498, 7.192, -9.794], [0.011, 2.874, -9.769], [1.733, 11.376, -9.02], [-0.969, 10.074, -9.013], [1.729, 8.76, -9.01], [1.727, 0.122, -8.994], [-0.758, 4.436, -8.993], [1.526, 5.752, -8.991], [-0.753, 7.06, -8.99], [4.005, 1.442, -8.994], [1.741, 2.751, -8.981], [-0.001, 8.636, -8.143], [2.488, 12.943, -8.14], [2.497, 4.319, -8.128], [2.49, 10.069, -7.547], [0.005, 5.759, -7.524], [2.488, 1.439, -7.526], [-1.512, 8.629, -6.757], [-1.735, 11.637, -6.757], [0.752, 9.948, -6.756], [0.978, 12.941, -6.755], [0.765, 7.329, -6.748], [0.98, 4.312, -6.743], [0.749, 1.312, -6.746], [3.252, 3.007, -6.742], [3.249, 5.629, -6.742], [2.496, 7.197, -5.897], [-0.002, 11.508, -5.901], [-0.001, 2.877, -5.894], [2.492, 4.317, -5.293], [0.003, 8.634, -5.301], [4.983, -0.002, -5.299], [-0.753, 4.19, -4.498], [1.732, 5.888, -4.5], [-0.977, 7.192, -4.503], [1.741, 8.508, -4.502], [-0.76, 10.202, -4.505], [1.513, 11.506, -4.503], [-0.753, 12.822, -4.504], [4.224, 1.567, -4.501], [1.513, 2.872, -4.5], [0.0, 5.755, -3.657], [2.492, 10.072, -3.657], [2.492, 1.439, -3.657], [2.492, 7.194, -3.064], [0.0, 11.511, -3.064], [0.0, 2.878, -3.064], [3.249, 8.761, -2.24], [0.757, 7.066, -2.24], [3.471, 5.755, -2.24], [3.249, 0.128, -2.24], [-1.736, 11.382, -2.24], [0.979, 10.072, -2.24], [0.757, 4.445, -2.24], [3.249, 2.75, -2.24], [0.979, 1.439, -2.24], [0.0, 8.633, -1.417], [0.0, 0.0, -1.417], [2.492, 4.316, -1.417], [0.0, 5.755, -0.823], [2.492, 10.072, -0.823], [2.492, 1.439, -0.823], [1.736, 5.627, 0.0], [-0.757, 7.322, 0.0], [1.513, 8.633, 0.0], [-0.757, 9.944, 0.0], [1.736, 11.639, 0.0], [-0.979, 12.95, 0.0], [4.228, 1.311, 0.0], [1.736, 3.006, 0.0], [4.005, 4.316, 0.0], [2.492, 7.194, 0.823], [0.0, 11.511, 0.823], [0.0, 2.878, 0.823], [0.0, 8.633, 1.417], [2.492, 12.95, 1.417], [2.492, 4.316, 1.417], [0.757, 10.2, 2.24], [3.249, 8.505, 2.24], [0.979, 7.194, 2.24], [0.757, 1.567, 2.24], [0.757, 12.821, 2.24], [-1.513, 11.511, 2.24], [3.249, 5.884, 2.24], [0.757, 4.188, 2.24], [3.471, 2.878, 2.24], [2.492, 10.072, 3.064], [2.492, 1.439, 3.064], [0.0, 5.755, 3.064], [2.492, 7.194, 3.657], [0.0, 11.511, 3.657], [0.0, 2.878, 3.657], [-0.76, 7.067, 4.502], [1.743, 8.759, 4.505], [-0.975, 10.074, 4.509], [1.738, 11.382, 4.506], [1.742, 0.124, 4.504], [4.008, 1.44, 4.504], [1.73, 2.743, 4.496], [-0.76, 4.448, 4.499], [1.512, 5.761, 4.498], [0.006, 8.632, 5.297], [2.498, 12.95, 5.301], [2.483, 4.315, 5.282], [2.502, 10.073, 5.902], [2.5, 1.433, 5.897], [-0.013, 5.761, 5.896], [3.25, 3.013, 6.729], [0.966, 4.32, 6.73], [0.77, 9.946, 6.75], [0.769, 1.307, 6.746], [0.745, 7.315, 6.756], [0.98, 12.942, 6.761], [-1.517, 8.629, 6.765], [-1.72, 11.641, 6.768], [3.243, 5.654, 6.765], [-0.003, 2.874, 7.527], [0.019, 11.503, 7.555], [2.47, 7.205, 7.589], [2.484, 4.34, 8.102], [-0.006, 8.626, 8.125], [-2.467, 12.946, 8.147], [4.218, 1.539, 8.963], [1.702, 8.497, 8.985], [1.536, 2.923, 8.966], [-0.746, 10.184, 8.99], [-0.799, 4.219, 8.992], [1.732, 5.85, 9.026], [1.587, 11.514, 9.04], [-0.775, 12.891, 9.085], [-0.943, 7.236, 9.092], [2.506, 10.018, 9.757], [2.503, 1.519, 9.764], [0.001, 5.75, 9.77], [-0.008, 2.922, 10.311], [0.022, 11.495, 10.354], [2.52, 7.183, 10.447], [-1.367, 9.483, 12.134], [3.603, 5.275, 12.123], [3.559, 2.124, 12.204], [1.162, 9.937, 12.214], [1.057, 4.803, 12.179], [1.127, 2.012, 12.272], [0.858, 7.397, 12.299], [-1.341, 12.276, 12.363], [1.13, 12.465, 12.404], [2.337, 3.46, 14.112], [2.379, 8.588, 14.227], [4.858, 0.849, 14.229], [-0.164, 3.461, 14.225], [-0.234, 6.077, 14.247], [2.26, 6.036, 14.248], [-0.119, 8.658, 14.305], [-0.101, 11.194, 14.323], [2.368, 0.856, 14.319], [2.394, 11.16, 14.333], [1.073, 7.328, 16.235], [3.547, 4.734, 16.19], [1.138, 12.513, 16.26], [-1.366, 9.914, 16.268], [1.114, 2.163, 16.213], [1.133, 9.916, 16.267], [3.562, 7.325, 16.217], [3.61, 2.162, 16.214], [-1.364, 12.511, 16.262], [1.059, 4.733, 16.197], [-0.161, 8.623, 18.201], [2.305, 6.028, 18.187], [2.388, 0.858, 18.204], [2.383, 11.218, 18.24], [-0.154, 3.436, 18.193], [2.331, 8.624, 18.218], [-0.191, 6.028, 18.182], [4.877, 0.858, 18.215], [-0.112, 11.217, 18.239], [2.338, 3.441, 18.182], [1.04, 7.34, 20.149], [3.549, 4.72, 20.158], [1.148, 12.522, 20.21], [-1.368, 9.914, 20.202], [1.157, 2.143, 20.18], [1.112, 9.921, 20.204], [3.541, 7.326, 20.159], [3.635, 2.138, 20.181], [-1.341, 12.522, 20.212], [1.067, 4.73, 20.124]]}, "structure_relaxed_in_r2scan": {"lattice_angstrom": [[4.984, 0.0, 0.0], [-2.492, 12.95, 0.0], [-0.19, -5.704, 38.714]], "species": ["V", "V", "V", "Zn", "V", "Zn", "V", "Zn", "Zn", "Zn", "Zn", "Zn", "Zn", "Zn", "Zn", "Zn", "Zn", "Zn", "Zn", "Zn", "Zn", "Zn", "Ga", "Ga", "Ga", "O", "O", "O", "O", "O", "O", "O", "O", "O", "Ga", "Ga", "Ga", "Ga", "Ga", "Ga", "O", "O", "O", "O", "O", "O", "O", "O", "O", "Ga", "Ga", "Ga", "Ga", "Ga", "Ga", "O", "O", "O", "O", "O", "O", "O", "O", "O", "Ga", "Ga", "Ga", "Ga", "Ga", "Ga", "O", "O", "O", "O", "O", "O", "O", "O", "O", "Ga", "Ga", "Ga", "Ga", "Ga", "Ga", "O", "O", "O", "O", "O", "O", "O", "O", "O", "Ga", "Ga", "Ga", "Ga", "Ga", "Ga", "O", "O", "O", "O", "O", "O", "O", "O", "O", "Ga", "Ga", "Ga", "Ga", "Ga", "Ga", "O", "O", "O", "O", "O", "O", "O", "O", "O", "Ga", "Ga", "Ga", "Ga", "Ga", "Ga", "O", "O", "O", "O", "O", "O", "O", "O", "O", "Ga", "Ga", "Ga", "Ga", "Ga", "Ga", "O", "O", "O", "O", "O", "O", "O", "O", "O", "Ga", "Ga", "Ga", "Ga", "Ga", "Ga", "O", "O", "O", "O", "O", "O", "O", "O", "O", "Ga", "Ga", "Ga", "Zn", "Zn", "Zn", "Zn", "Zn", "Zn", "Zn", "Zn", "Zn", "Zn", "Zn", "Zn", "Zn", "Zn", "Zn", "V", "Zn", "V", "V", "Zn", "V", "V", "Zn", "Zn", "Zn", "Zn", "Zn", "Zn", "Zn", "Zn", "Zn", "Zn", "V", "V", "V", "V", "V", "Zn", "Zn", "Zn", "Zn", "Zn", "Zn", "Zn", "Zn", "Zn", "Zn", "Zn", "Zn", "Zn", "Zn", "Zn"], "cartesian_positions_angstrom": [[2.482, 11.749, -16.638], [0.094, 9.18, -16.724], [0.081, 4.024, -16.572], [-0.019, 11.768, -16.754], [2.624, 6.66, -16.55], [0.062, 1.372, -16.574], [2.556, 1.373, -16.538], [2.569, 4.02, -16.526], [0.122, 6.638, -16.474], [2.597, 9.242, -16.59], [3.792, 2.597, -14.647], [0.633, 10.576, -14.717], [1.308, 2.578, -14.618], [3.865, 5.31, -14.564], [1.364, 8.09, -14.627], [-1.073, 8.374, -14.489], [-1.121, 12.733, -14.562], [1.41, 5.296, -14.521], [3.911, 0.021, -14.437], [0.0, 11.563, -12.57], [2.559, 7.236, -12.642], [-0.004, 2.824, -12.543], [2.485, 4.335, -12.078], [-0.013, 8.563, -12.016], [-0.005, 0.008, -12.013], [0.772, 10.15, -11.277], [-1.55, 11.498, -11.22], [3.426, 2.88, -11.226], [3.302, 5.876, -11.266], [0.983, 7.155, -11.22], [0.772, 4.206, -11.225], [3.27, 8.539, -11.134], [0.763, 12.85, -11.16], [0.779, 1.529, -11.159], [2.469, 10.075, -10.367], [0.01, 5.743, -10.373], [2.499, 1.453, -10.34], [-0.019, 11.518, -9.791], [2.499, 7.2, -9.816], [0.01, 2.877, -9.788], [1.719, 11.379, -8.97], [-0.976, 10.085, -8.952], [1.724, 8.759, -8.961], [1.728, 0.124, -8.941], [-0.75, 4.441, -8.976], [1.532, 5.755, -8.974], [-0.755, 7.056, -8.962], [4.005, 1.452, -8.95], [1.735, 2.757, -8.95], [-0.007, 8.632, -8.141], [2.483, 12.947, -8.134], [2.5, 4.323, -8.137], [2.486, 10.068, -7.54], [0.006, 5.761, -7.544], [2.485, 1.441, -7.524], [-1.513, 8.634, -6.723], [-1.746, 11.638, -6.718], [0.753, 9.946, -6.717], [0.976, 12.949, -6.719], [0.762, 7.322, -6.72], [0.979, 4.319, -6.724], [0.751, 1.313, -6.712], [3.246, 3.01, -6.716], [3.254, 5.624, -6.723], [2.496, 7.193, -5.898], [-0.006, 11.509, -5.896], [-0.001, 2.883, -5.895], [2.492, 4.318, -5.302], [0.004, 8.632, -5.305], [4.981, 0.0, -5.299], [-0.757, 4.188, -4.479], [1.735, 5.885, -4.482], [-0.977, 7.196, -4.48], [1.739, 8.504, -4.482], [-0.758, 10.198, -4.482], [1.511, 11.511, -4.478], [-0.758, 12.822, -4.48], [4.225, 1.569, -4.481], [1.513, 2.878, -4.482], [0.0, 5.755, -3.657], [2.492, 10.072, -3.657], [2.492, 1.439, -3.657], [2.492, 7.194, -3.064], [0.0, 11.511, -3.064], [0.0, 2.878, -3.064], [3.249, 8.761, -2.24], [0.757, 7.066, -2.24], [3.471, 5.755, -2.24], [3.249, 0.128, -2.24], [-1.736, 11.382, -2.24], [0.979, 10.072, -2.24], [0.757, 4.445, -2.24], [3.249, 2.75, -2.24], [0.979, 1.439, -2.24], [0.0, 8.633, -1.417], [0.0, 0.0, -1.417], [2.492, 4.316, -1.417], [0.0, 5.755, -0.823], [2.492, 10.072, -0.823], [2.492, 1.439, -0.823], [1.736, 5.627, 0.0], [-0.757, 7.322, 0.0], [1.513, 8.633, 0.0], [-0.757, 9.944, 0.0], [1.736, 11.639, 0.0], [-0.979, 12.95, 0.0], [4.228, 1.311, 0.0], [1.736, 3.006, 0.0], [4.005, 4.316, 0.0], [2.492, 7.194, 0.823], [0.0, 11.511, 0.823], [0.0, 2.878, 0.823], [0.0, 8.633, 1.417], [2.492, 12.95, 1.417], [2.492, 4.316, 1.417], [0.757, 10.2, 2.24], [3.249, 8.505, 2.24], [0.979, 7.194, 2.24], [0.757, 1.567, 2.24], [0.757, 12.821, 2.24], [-1.513, 11.511, 2.24], [3.249, 5.884, 2.24], [0.757, 4.188, 2.24], [3.471, 2.878, 2.24], [2.492, 10.072, 3.064], [2.492, 1.439, 3.064], [0.0, 5.755, 3.064], [2.492, 7.194, 3.657], [0.0, 11.511, 3.657], [0.0, 2.878, 3.657], [-0.759, 7.066, 4.485], [1.737, 8.758, 4.484], [-0.977, 10.069, 4.489], [1.74, 11.376, 4.483], [1.737, 0.122, 4.476], [4.006, 1.435, 4.483], [1.732, 2.745, 4.472], [-0.766, 4.449, 4.477], [1.508, 5.759, 4.477], [0.004, 8.628, 5.303], [2.498, 12.944, 5.303], [2.478, 4.315, 5.283], [2.499, 10.064, 5.903], [2.501, 1.424, 5.894], [-0.022, 5.759, 5.897], [3.247, 3.012, 6.69], [0.956, 4.315, 6.696], [0.762, 9.941, 6.717], [0.766, 1.299, 6.699], [0.745, 7.305, 6.734], [0.979, 12.923, 6.72], [-1.528, 8.616, 6.736], [-1.719, 11.634, 6.736], [3.228, 5.648, 6.739], [-0.006, 2.859, 7.519], [0.016, 11.499, 7.564], [2.465, 7.196, 7.627], [2.478, 4.332, 8.089], [-0.018, 8.62, 8.111], [-2.47, 12.924, 8.139], [4.205, 1.53, 8.875], [1.671, 8.465, 8.97], [1.512, 2.912, 8.901], [-0.765, 10.177, 8.94], [-0.804, 4.209, 8.964], [1.723, 5.829, 9.012], [1.578, 11.478, 9.0], [-0.756, 12.878, 9.023], [-0.984, 7.227, 9.029], [2.497, 9.966, 9.758], [2.503, 1.534, 9.758], [-0.018, 5.761, 9.751], [-0.02, 2.876, 10.297], [0.002, 11.479, 10.344], [2.552, 7.1, 10.565], [-1.397, 9.554, 12.107], [3.738, 5.094, 12.119], [3.582, 2.086, 12.169], [1.122, 9.962, 12.214], [1.195, 4.818, 12.146], [1.154, 1.977, 12.228], [0.504, 7.4, 12.186], [-1.321, 12.332, 12.368], [1.152, 12.494, 12.38], [2.397, 3.492, 14.08], [2.357, 8.675, 14.218], [4.88, 0.885, 14.25], [-0.1, 3.493, 14.144], [-0.154, 6.102, 14.232], [2.345, 6.147, 14.082], [-0.14, 8.714, 14.267], [-0.105, 11.25, 14.334], [2.39, 0.894, 14.317], [2.389, 11.214, 14.314], [1.11, 7.373, 16.177], [3.596, 4.787, 16.12], [1.142, 12.551, 16.257], [-1.367, 9.957, 16.259], [1.135, 2.215, 16.184], [1.132, 9.96, 16.259], [3.59, 7.37, 16.177], [3.632, 2.214, 16.186], [-1.36, 12.549, 16.255], [1.117, 4.791, 16.126], [-0.135, 8.663, 18.172], [2.352, 6.078, 18.135], [2.382, 0.897, 18.17], [2.38, 11.265, 18.238], [-0.12, 3.493, 18.141], [2.358, 8.668, 18.187], [-0.141, 6.077, 18.126], [4.876, 0.901, 18.186], [-0.113, 11.256, 18.226], [2.372, 3.49, 18.126], [1.089, 7.376, 20.12], [3.589, 4.771, 20.078], [1.14, 12.56, 20.197], [-1.362, 9.955, 20.191], [1.159, 2.18, 20.123], [1.12, 9.952, 20.192], [3.577, 7.381, 20.12], [3.638, 2.175, 20.118], [-1.347, 12.565, 20.202], [1.113, 4.78, 20.067]]}}], "notes_on_the_results": {"notes": ["the search could add or remove atoms at the chemical potentials given, as if from a reservoir, and the interface energy includes what that gained; had the two crystals been their only source, with pure elements left over, the same cells would give 1.68 J/m², or less if those elements reacted in turn"]}, "run_times": ["structure search with the learned potential PET-MAD, 3 runs (149 to 224 atoms): 627 to 1,509 s each on 16 vCPUs (AMD EPYC).", "r²SCAN relaxation in our DFT code (224 atoms): 1,286 s on 16 vCPUs (AMD EPYC).", "r²SCAN single point in our DFT code (224 atoms): 1,639 s on 16 vCPUs (AMD EPYC)."]}